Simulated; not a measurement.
{"what": "Modifying a surface, as before an etch: added Cl, on bare ZrN(100)", "coverage": "4 Cl atoms in the cell, which is 4.8 per nm², or 1/2 for each (1×1) cell of the unreconstructed face", "series": "The coverage changes, through 1, 2, 4, 6, 8, 12 and 16 in the cell.", "method": "Plane-wave PAW DFT in our DFT code, with a smooth cutoff centred on 570 eV, a shifted 4×4 mesh, a dipole correction, and Gaussian smearing of 0.2 eV, extrapolated to zero. Slabs and gases were relaxed in r²SCAN+rVV10. RPBE and rev-vdW-DF2 are single points on the r²SCAN+rVV10 structures and lattice, and of those only rev-vdW-DF2 has dispersion. The cell keeps the untreated lattice, so a modified layer can be strained. Energies have no zero-point, thermal or spin–orbit terms, and none is a barrier. Each slab's energy had a search for lower electronic states, spin-polarised ones included. Each gas is the lowest of a few shapes, in each functional's own lowest spin, which needn't be the measured ground state.", "starting_surface": "Zr₃₂N₃₂, over 83.8 Å². The slab was cut from the bulk crystal, with 4 atomic layers. The lowest 2 are held at the bulk's places.", "search": "Basin hopping with short anneals, on the learned potentials PET-MAD-XS and PET-MAD-S (1.6), which have no spin, tried 7,725 structures, with the added atoms on the surface, in its bonds and beneath it. The lowest structures with other added elements were also tried here, first on a learned potential. The surface's own atoms could move, but none was added or lost. A structure didn't count if a molecule had come off, if two like added atoms had bonded, if one lay among the held atoms, or if it stood over 6 Å above the starting top. DFT calculated 16 of them and relaxed 2, with PET-MAD-S choosing the optimiser's steps. DFT ranked them without spin, apart from the few that had a search for lower states. The lowest in this cell needn't be the real surface's form, nor one that it can reach.", "known_errors": "This surface's values haven't been checked against measurements. On elemental metals, r²SCAN+rVV10 overbound 14 measured adatoms by a mean 12% of their bonds (0.41 eV), and RPBE erred by 5%. Against nine measured enthalpies of reactions among main-group gases, the bare electronic energies were off by a mean 2% (0.16 eV) in r²SCAN+rVV10, 8% in RPBE, 5% in rev-vdW-DF2 and 2% in HSE06. Against four of tungsten's fluorides, which also lack spin–orbit coupling, r²SCAN+rVV10 overbound by a mean 7% (0.9 eV). Removal energies haven't been checked against measurements, and aren't etch rates. They can jump by several eV between coverages, with how well the hole heals. Of about 1,600 whose remaining atoms another calculation also reached, a fifth were over 10% lower with the rest in its lowest known form. RPBE's removal energies can be far below the others'. In one test each on Si, TiN and HfO₂, relaxing the slabs in RPBE at its own volume raised them by 1, 5 and 19% (up to 0.65 eV), which closed under a fifth of that difference. A second search, twice as hard and from another seed, ended over 0.05 eV a cell above or below the first in 3 of 78 plain overlayers, and in 33 of 76 rebuilt layers. Those 33 differed by a median 3% of the mean reaction energy (0.04 eV), and four by over 10%. On the same structures and one k-point, VASP differed from our DFT code by a mean 0.7% in both 173 reaction energies (0.01 eV) and 100 removal energies (0.03 eV).", "lowest_structure_in_r²SCAN+rVV10": "The added atoms lie on the surface, and break none of its back bonds.", "reaction_energies_eV (negative is downhill)": [{"reaction": "1/2 Cl₂(g) → Cl(surface)", "mean_from_the_starting_surface": {"r²SCAN+rVV10": -3.3, "RPBE": -2.66, "rev-vdW-DF2": -2.93}, "methods_on_its_sign": "they agree", "mean_from_2_to_4_in_the_cell": {"r²SCAN+rVV10": -3.16, "RPBE": -2.48, "rev-vdW-DF2": -2.81}}, {"reaction": "Cl(g) → Cl(surface)", "mean_from_the_starting_surface": {"r²SCAN+rVV10": -4.61, "RPBE": -3.95, "rev-vdW-DF2": -4.35}, "methods_on_its_sign": "they agree"}, {"reaction": "HCl(g) → Cl(surface) + 1/2 H₂(g)", "mean_from_the_starting_surface": {"r²SCAN+rVV10": -2.34, "RPBE": -1.75, "rev-vdW-DF2": -2.07}, "methods_on_its_sign": "they agree"}], "taking_off_an_atom": {"about": "The energy to take one atom of the surface into the gas, alone or with ligands from within 5 Å. PET-MAD-S ranked up to 12 unlike atoms that have enough within that reach, mostly with only their own and the nearest others, and DFT relaxed what the easiest of those left behind. That had no further search, so each value is an upper bound on its reaction's energy in this cell. A lone atom was taken from a modified site. Bonds and moves are net changes, since a like atom can drop into the hole. Only these products were tried.", "from_this_surface": [{"leaves_as": "ZrCl(g)", "its_unpaired_electrons_in_r²SCAN+rVV10": 3, "energy_eV": {"r²SCAN+rVV10": 8.25, "RPBE": 7.02, "rev-vdW-DF2": 8.6}, "methods_on_the_sign": "they agree", "bonds_cut": {"Zr–N": 5}, "its_ligands": "It had 1 of its 1 ligand already.", "atoms_tried": 2, "largest_move_of_the_rest_Å": 0.16}, {"leaves_as": "ZrCl₄(g)", "its_unpaired_electrons_in_r²SCAN+rVV10": 0, "energy_eV": {"r²SCAN+rVV10": 6.45, "RPBE": 4.15, "rev-vdW-DF2": 5.91}, "methods_on_the_sign": "they agree", "bonds_cut": {"Zr–N": 5, "Zr–Cl": 4}, "its_ligands": "It had none of its 4 ligands, and took 4 from other atoms.", "atoms_tried": 1, "largest_move_of_the_rest_Å": 0.28}], "from_the_starting_surface": [{"leaves_as": "Zr(g)", "its_unpaired_electrons_in_r²SCAN+rVV10": 4, "energy_eV": {"r²SCAN+rVV10": 8.88, "RPBE": 8.31, "rev-vdW-DF2": 9.48}, "methods_on_the_sign": "they agree", "bonds_cut": {"Zr–N": 5}, "atoms_tried": 1, "largest_move_of_the_rest_Å": 0.18}]}, "the_modified_layer": {"about": "All in r²SCAN+rVV10, as means over each group. For the surface's own atoms, two numbers are the values before and after the modification. Bonds are judged by distance. A back bond joins two of the starting surface's atoms, other than H and terminal groups, and counts as broken once it's 25% longer or another atom has gone into it. ICOHP (more negative for a stronger covalent bond, and not a bond energy) and the bond order ICOBI come from our DFT code's own, still provisional projection, and compare only between bonds of the same elements. Bader's charges are left out where their basins are in doubt. Löwdin's depend on the projection, and show only trends.", "added_atoms": [{"atoms": "4 Cl, bonded to 1 Zr", "height_over_those_Å": 2.39, "Bader_charge_e": -0.66, "Löwdin_charge_e": -0.32, "Cl–Zr": {"length_Å": 2.391, "ICOHP_eV": -5.27, "ICOBI": 0.92}}], "lowest_and_highest_added_atom_over_the_starting_top_Å": [2.5, 2.5], "mean_distance_to_the_nearest_like_added_atom_Å": {"Cl": 4.58}, "the_surface's_atoms": [{"atoms": "4 Zr, bonded to 1 Cl of the added atoms", "rise_Å": 0.26, "Bader_charge_e": [1.99, 2.24], "change_of_Löwdin_charge_e": 0.14, "back_bonds_an_atom": {"before": 5.0, "kept": 5.0}, "kept_back_bonds": {"to": "N", "length_Å": [2.268, 2.314], "ICOHP_eV": [-3.69, -3.27], "ICOBI": [0.581, 0.495]}}], "broken_back_bonds_in_the_cell": 0}, "levels_eV": {"work_function_before_and_after": {"r²SCAN+rVV10": [2.29, 5.57], "RPBE": [2.13, 5.45], "rev-vdW-DF2": [2.72, 5.73]}, "its_change": {"r²SCAN+rVV10": 3.29, "RPBE": 3.32, "rev-vdW-DF2": 3.01}}, "other_structures": {"others_that_r²SCAN+rVV10_relaxed_to_within_0.01_to_0.2_eV_a_cell": 0, "some_with_other_sites_or_bonds (which needn't be the next lowest)": [{"r²SCAN+rVV10_energy_above_this_one_eV_a_cell": 1.92, "added_atoms": "3 Cl bonded to 2 Zr; 1 Cl bonded to 1 Zr. Broken bonds of the surface's own: 4."}]}, "structure": {"about": "Relaxed in r²SCAN+rVV10, in Cartesian Å, and without its 32 deepest atoms.", "cell": [[9.154, 0.0, 0.0], [0.0, 9.154, 0.0], [0.0, 0.0, 26.0]], "added": ["Cl 9.15 9.15 11.42", "Cl 4.58 4.58 11.42", "Cl 9.15 4.58 11.42", "Cl 4.58 9.15 11.42"], "others": ["Zr 0.00 4.58 9.03", "Zr 9.15 0.00 9.03", "Zr 4.58 4.58 9.03", "Zr 4.58 0.00 9.03", "N 2.29 4.58 8.81", "N 4.58 6.87 8.81", "N 4.58 2.29 8.81", "N 6.87 4.58 8.81", "N 0.00 6.87 8.81", "N 6.87 0.00 8.81", "N 0.00 2.29 8.81", "N 2.29 0.00 8.81", "Zr 2.29 6.87 8.79", "Zr 2.29 2.29 8.79", "Zr 6.87 6.87 8.79", "Zr 6.87 2.29 8.79", "N 0.00 4.58 6.66", "N 0.00 0.00 6.66", "N 4.58 4.58 6.66", "N 4.58 0.00 6.66", "N 2.29 6.87 6.64", "N 2.29 2.29 6.64", "N 6.87 6.87 6.64", "N 6.87 2.29 6.64", "Zr 6.87 4.58 6.56", "Zr 0.00 6.87 6.56", "Zr 6.87 0.00 6.56", "Zr 0.00 2.29 6.56", "Zr 2.29 4.58 6.56", "Zr 4.58 6.87 6.56", "Zr 2.29 0.00 6.56", "Zr 4.58 2.29 6.56"]}, "second_search": {"method": "A random sample of series was searched again, twice as hard and from another seed, with the same DFT. The rest of this record is the first search's.", "lowest_structure_in_r²SCAN+rVV10": "The added atoms lie on the surface, and break none of its back bonds.", "mean_energy_of 1/2 Cl₂(g) → Cl(surface), eV": {"r²SCAN+rVV10": -3.3, "RPBE": -2.66, "rev-vdW-DF2": -2.93}, "change_of_the_work_function_eV": {"r²SCAN+rVV10": 3.29, "RPBE": 3.32, "rev-vdW-DF2": 3.01}}, "run_times": ["r²SCAN+rVV10 relaxation of the starting surface in our DFT code, with other functionals' single points (64 atoms): 1,320 s on 16 vCPUs (AMD EPYC).", "r²SCAN+rVV10 relaxations of a gas in our DFT code, with other functionals' single points, 7 runs (1 to 5 atoms): 29 to 1,757 s each on 8 vCPUs (AMD EPYC, Intel Xeon).", "relaxations with the treatment undone, on the learned potential PET-MAD-S (1.6): 21 s on 32 vCPUs (AMD EPYC).", "r²SCAN+rVV10 relaxations of the surfaces that products leave behind, in our DFT code, with other functionals' single points, 2 runs (63 to 66 atoms): 654 to 1,558 s each on 32 vCPUs (Intel Xeon).", "basin hopping on the learned potentials PET-MAD-XS and PET-MAD-S (1.6), 4 runs (68 atoms): 472 to 1,110 s each on 16 vCPUs (AMD EPYC, Intel Xeon).", "r²SCAN+rVV10 relaxations of a coverage's candidates in our DFT code, with other functionals' single points, 2 runs (68 atoms): 950 to 1,326 s each on 32 vCPUs (AMD EPYC).", "relaxations with a learned potential, and not DFT (68 atoms): 1 s on one shared H100.", "a look for atoms to remove, on the learned potential PET-MAD-S (1.6): 14 s on 32 vCPUs (AMD EPYC 9755)."]}